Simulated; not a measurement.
{"material": "Hf0.75Zr0.25O2 with Ti on 3.12% of the cation sites, stress-free", "wanted": "its permittivity, stiffness and piezoelectric constants", "series": ["Fluorite oxides with 1 Ti on cation sites, in a cell of 32 formula units, stress-free: the host changes", "Hf0.75Zr0.25O2 with 1 X on cation sites, in a cell of 32 formula units, stress-free: the element X changes", "Hf0.75Zr0.25O2 with n Ti on cation sites, in a cell of 32 formula units, stress-free: the number n changes"], "method": "Plane-wave PAW DFT in our DFT code, at 0 K, in a neutral periodic cell of 32 formula units, Hf23Zr8TiO64, with a smooth cutoff centred at 570 eV (510 in HSE06). Structures were searched with the learned potential PET-MAD, and relaxed on the forces of r²SCAN+rVV10. The cations are in one fixed quasi-random arrangement. The search for the tetragonal phase leans against forms in which Hf and Zr lose their eighth bond, so such a form can lie lower. The cell's edges are relaxed and its angles held, but for the monoclinic one. Values in r²SCAN, PBEsol, LDA and HSE06 are each relaxed again in that functional, on its own lattice. Gaps are between the last filled and the first empty level on four k-points that include Γ, after a search for lower electronic states. Optical permittivities and Born charges are by perturbation theory, on k-points that our DFT code refines. The ions' harmonic response, the stiffness and the Berry phases are by finite differences on the k-point (¼, ¼, ¼), and in HSE06 on those four points.", "definitions": "Permittivities are relative and at fixed strain, stiffnesses are at fixed field, and piezoelectric constants are the proper ones. All are those of one domain, with no part from moving walls, hopping defects or a change of phase. Axes 1, 2 and 3 are x, y and z, which lie along or near each cell's a, b and c. In the polar phase a is the long axis, and c points along the polarisation as counted from the fluorite structure. The tetragonal phase has a cell like the fluorite's, and its fourfold axis is that of its largest shift, which is usually a. d33f is along c, with the plane across it clamped. A mean is a third of the trace. The effective polar frequency is that at which one vibration with all the Born charges' strength would give the ions' part of the permittivity. The shifts are means along axis 3, for a field or a strain along it, and linearity is tested only there. Coordinations are Hoppe's effective ones.", "known_errors": ["Mean errors of r²SCAN+rVV10 against measurements at room temperature, with marks that were set beforehand: monoclinic and polar fluorites' static permittivity, 17% on 4 values (mark 25%); bulk yttria-stabilised zirconia's static permittivity, 21% on 4 values (mark 20%) and 44% on 1 change with doping, which misses; doped tetragonal and cubic films' static permittivity, 41% on 6 values (mark 25%), which misses; yttria-stabilised zirconia's optical permittivity, 9% on 1 value (mark 10%).", "For HfO2 and its alloys alone, the sizes were off by these amounts: static permittivity −31 to +145% (8 values).", "For ZrO2 and its alloys alone, the sizes were off by these amounts: static permittivity −11 to +27% (6 values); optical permittivity +9% (1 value).", "Laboratories differ by up to about half on these permittivities. Stiffnesses, piezoelectric constants, strained films and uncompensated vacancies weren't checked against measurements.", "Against denser k-meshes, in one or two doped cells, the semilocal permittivities, stiffnesses and e33 moved by 0.2% at most, and the shears' e by under 2%, but the one k-point splits tetragonal HfO2's two equal principal values by up to 6%.", "In 16 polar cells VASP, along our DFT code's patterns of shifts, differed on average by 2.9% in the ions' part of ε33, 3.7% in e33 and 0.6% in C33.", "In 3 doped hafnias, the standard deviation between two or three quasi-random arrangements was 0 to 2% in the monoclinic phase's mean static permittivity, 1 to 5% in the polar one's, 18 to 39% in the tetragonal one's and 7 to 43% in e33.", "In 5 doped zirconias, the standard deviation between two or three quasi-random arrangements was 0 to 1% in the monoclinic phase's mean static permittivity, 1 to 10% in the polar one's, 2 to 7% in the tetragonal one's and 3 to 32% in e33."], "doubts": ["Some of these results are doubtful; see the notes after them."], "phases": {"polar orthorhombic (Pca2₁)": {"mean_static_permittivity": {"r²SCAN+rVV10": 23.0, "r²SCAN": 24.0, "PBEsol": 24.5, "LDA": 22.8, "HSE06": 23.1}, "static_permittivity_11_22_33": {"r²SCAN+rVV10": [20.3, 25.1, 23.7], "r²SCAN": [20.8, 26.3, 24.9], "PBEsol": [21.6, 27.2, 24.6], "LDA": [20.4, 25.4, 22.7], "HSE06": [20.0, 25.0, 24.2]}, "mean_optical_permittivity": {"r²SCAN+rVV10": 4.88, "r²SCAN": 4.86, "PBEsol": 5.31, "LDA": 5.33, "HSE06": 4.53}, "e33_C_per_m2": {"r²SCAN+rVV10": -1.56, "r²SCAN": -1.52, "PBEsol": -1.47, "LDA": -1.57, "HSE06": -1.57}, "e31_C_per_m2": {"r²SCAN+rVV10": -1.91, "r²SCAN": -2.37, "PBEsol": -1.84, "LDA": -1.42, "HSE06": -2.49}, "e32_C_per_m2": {"r²SCAN+rVV10": -1.71, "r²SCAN": -1.81, "PBEsol": -1.64, "LDA": -1.53, "HSE06": -1.79}, "e15_C_per_m2": {"r²SCAN+rVV10": -0.32, "r²SCAN": -0.42, "PBEsol": -0.32, "LDA": -0.22, "HSE06": -0.46}, "e24_C_per_m2": {"r²SCAN+rVV10": 0.68, "r²SCAN": 0.64, "PBEsol": 0.72, "LDA": 0.76, "HSE06": 0.51}, "d33_pm_per_V": {"r²SCAN+rVV10": -2.3, "r²SCAN": -1.9, "PBEsol": -2.1, "LDA": -2.7, "HSE06": -2.1}, "d31_pm_per_V": {"r²SCAN+rVV10": -3.5, "r²SCAN": -5.6, "PBEsol": -3.5, "LDA": -1.7, "HSE06": -6.4}, "d32_pm_per_V": {"r²SCAN+rVV10": -2.2, "r²SCAN": -2.2, "PBEsol": -2.2, "LDA": -2.1, "HSE06": -1.9}, "d15_pm_per_V": {"r²SCAN+rVV10": -3.5, "r²SCAN": -5.0, "PBEsol": -3.7, "LDA": -2.2, "HSE06": -5.7}, "d24_pm_per_V": {"r²SCAN+rVV10": 7.1, "r²SCAN": 6.9, "PBEsol": 8.3, "LDA": 8.2, "HSE06": 5.3}, "d33f_pm_per_V": {"r²SCAN+rVV10": -3.95, "r²SCAN": -3.87, "PBEsol": -3.9, "LDA": -4.0, "HSE06": -4.0}, "C11_C22_C33_GPa": {"r²SCAN+rVV10": [386, 407, 395], "r²SCAN": [350, 402, 396], "PBEsol": [371, 389, 379], "LDA": [417, 411, 393], "HSE06": [334, 407, 400]}, "C23_C13_C12_GPa": {"r²SCAN+rVV10": [129, 109, 147], "r²SCAN": [125, 95, 129], "PBEsol": [126, 109, 144], "LDA": [137, 129, 167], "HSE06": [123, 85, 122]}, "C44_C55_C66_GPa": {"r²SCAN+rVV10": [95, 94, 136], "r²SCAN": [92, 85, 130], "PBEsol": [87, 87, 129], "LDA": [93, 98, 140], "HSE06": [94, 82, 128]}, "Hill_bulk_and_shear_moduli_GPa": {"r²SCAN+rVV10": [217, 117], "r²SCAN": [204, 112], "PBEsol": [211, 109], "LDA": [232, 117], "HSE06": [198, 112]}, "gap_eV": {"r²SCAN+rVV10": 3.38, "r²SCAN": 3.37, "PBEsol": 3.0, "LDA": 3.03, "HSE06": 4.77}, "lattice_constants_A": {"r²SCAN+rVV10": [5.236, 5.02, 5.046], "r²SCAN": [5.254, 5.031, 5.062], "PBEsol": [5.231, 5.016, 5.042], "LDA": [5.184, 4.977, 4.998], "HSE06": [5.251, 5.03, 5.061]}, "what_explains_them_in_r²SCAN+rVV10": {"volume_per_cation_site_A3": 33.16, "density_g_per_cm3": 9.244, "by_element": {"Ti": {"coordination": 6.1, "bond_A": 2.027, "bader_charge_e": 2.36, "mean_born_charge_e": 5.19, "shift_against_O_pm_per_MV_per_cm": 1.12, "shift_against_O_pm_per_percent_of_strain": -1.57}, "Hf": {"coordination": 6.8, "bond_A": 2.131, "bader_charge_e": 2.73, "mean_born_charge_e": 5.24, "shift_against_O_pm_per_MV_per_cm": 0.72, "shift_against_O_pm_per_percent_of_strain": -1.07}, "Zr": {"coordination": 6.8, "bond_A": 2.143, "bader_charge_e": 2.69, "mean_born_charge_e": 5.32, "shift_against_O_pm_per_MV_per_cm": 0.79, "shift_against_O_pm_per_percent_of_strain": -1.16}, "O": {"coordination": 3.4, "bond_A": 2.129, "bader_charge_e": -1.36, "mean_born_charge_e": -2.63}}, "anions'_mean_polar_shift_A": 0.286, "effective_polar_frequency_per_cm": 305, "ions'_part_of_the_permittivity_33": {"linear": 18.9, "between fields of ±1 MV/cm": 18.9}, "with_the_ions_clamped": {"e33_C_per_m2": 0.64, "C33_GPa": 447}, "ions'_part_of_e33_C_per_m2": {"linear": -2.19, "between strains of ±0.5%": -2.2}}}, "tetragonal (P4₂/nmc)": {"mean_static_permittivity": {"r²SCAN+rVV10": 68.2, "r²SCAN": 98.7, "PBEsol": 72.3, "LDA": 50.6, "HSE06": 72.2}, "static_permittivity's_principal_values": {"r²SCAN+rVV10": [17.7, 93.0, 94.1], "r²SCAN": [17.6, 134.1, 144.5], "PBEsol": [18.9, 98.5, 99.5], "LDA": [19.4, 66.0, 66.4], "HSE06": [18.0, 97.2, 101.3]}, "mean_optical_permittivity": {"r²SCAN+rVV10": 4.89, "r²SCAN": 4.86, "PBEsol": 5.33, "LDA": 5.37, "HSE06": 4.56}, "Hill_bulk_and_shear_moduli_GPa": {"r²SCAN+rVV10": [198, 56]}, "gap_eV": {"r²SCAN+rVV10": 3.93, "r²SCAN": 3.95, "PBEsol": 3.52, "LDA": 3.5, "HSE06": 5.35}, "lattice_constants_A": {"r²SCAN+rVV10": [5.183, 5.051, 5.051], "r²SCAN": [5.21, 5.062, 5.063], "PBEsol": [5.17, 5.047, 5.047], "LDA": [5.101, 5.007, 5.006], "HSE06": [5.195, 5.058, 5.058]}, "share_of_Hf_and_Zr_with_eight_bonds_of_those_that_vacancies_allow": {"r²SCAN+rVV10": 1.0, "r²SCAN": 1.0, "PBEsol": 1.0, "LDA": 1.0, "HSE06": 1.0}, "what_explains_them_in_r²SCAN+rVV10": {"volume_per_cation_site_A3": 33.06, "density_g_per_cm3": 9.272, "by_element": {"Ti": {"coordination": 4.1, "bond_A": 1.88, "bader_charge_e": 2.32, "mean_born_charge_e": 4.97, "shift_against_O_pm_per_MV_per_cm": 3.28}, "Hf": {"coordination": 6.6, "bond_A": 2.136, "bader_charge_e": 2.74, "mean_born_charge_e": 5.31, "shift_against_O_pm_per_MV_per_cm": 3.67}, "Zr": {"coordination": 6.7, "bond_A": 2.153, "bader_charge_e": 2.7, "mean_born_charge_e": 5.4, "shift_against_O_pm_per_MV_per_cm": 3.13}, "O": {"coordination": 3.2, "bond_A": 2.13, "bader_charge_e": -1.36, "mean_born_charge_e": -2.66}}, "anions'_mean_tetragonal_shift_along_a_b_c_A": [0.27, 0.03, 0.02], "effective_polar_frequency_per_cm": 164, "ions'_part_of_the_permittivity_33": {"linear": 88.1, "between fields of ±1 MV/cm": 86.5}}}, "monoclinic (P2₁/c)": {"mean_static_permittivity": {"r²SCAN+rVV10": 18.5, "r²SCAN": 18.9, "PBEsol": 19.4, "LDA": 18.5, "HSE06": 18.3}, "static_permittivity's_principal_values": {"r²SCAN+rVV10": [15.0, 19.4, 21.3], "r²SCAN": [15.4, 19.6, 21.7], "PBEsol": [15.8, 20.1, 22.4], "LDA": [14.9, 19.3, 21.4], "HSE06": [15.2, 18.7, 20.9]}, "mean_optical_permittivity": {"r²SCAN+rVV10": 4.73, "r²SCAN": 4.69, "PBEsol": 5.11, "LDA": 5.14, "HSE06": 4.38}, "Hill_bulk_and_shear_moduli_GPa": {"r²SCAN+rVV10": [185, 100]}, "gap_eV": {"r²SCAN+rVV10": 3.38, "r²SCAN": 3.34, "PBEsol": 2.98, "LDA": 3.03, "HSE06": 4.7}, "lattice_constants_A": {"r²SCAN+rVV10": [5.263, 5.091, 5.187], "r²SCAN": [5.299, 5.115, 5.183], "PBEsol": [5.275, 5.097, 5.174], "LDA": [5.215, 5.048, 5.143], "HSE06": [5.303, 5.123, 5.17]}, "what_explains_them_in_r²SCAN+rVV10": {"angles_deg": [90.0, 90.0, 99.3], "volume_per_cation_site_A3": 34.29, "density_g_per_cm3": 8.938, "by_element": {"Ti": {"coordination": 5.9, "bond_A": 2.018, "bader_charge_e": 2.35, "mean_born_charge_e": 5.09, "shift_against_O_pm_per_MV_per_cm": 0.87}, "Hf": {"coordination": 6.7, "bond_A": 2.126, "bader_charge_e": 2.72, "mean_born_charge_e": 5.17, "shift_against_O_pm_per_MV_per_cm": 0.5}, "Zr": {"coordination": 6.7, "bond_A": 2.137, "bader_charge_e": 2.68, "mean_born_charge_e": 5.25, "shift_against_O_pm_per_MV_per_cm": 0.54}, "O": {"coordination": 3.4, "bond_A": 2.126, "bader_charge_e": -1.35, "mean_born_charge_e": -2.6}}, "largest_shear_stress_that_the_held_shape_leaves_GPa": 0.2, "effective_polar_frequency_per_cm": 344, "ions'_part_of_the_permittivity_33": {"linear": 14.6, "between fields of ±1 MV/cm": 14.6}}}}, "changes": {"from": "Hf0.75Zr0.25O2, stress-free", "the polar phase's mean static permittivity": {"r²SCAN+rVV10": 1.1, "r²SCAN": 1.4, "PBEsol": 1.3, "LDA": 0.9, "HSE06": 1.4, "methods_agree_on_the_sign": "yes"}, "the polar phase's e33, in C/m²": {"r²SCAN+rVV10": -0.1, "r²SCAN": -0.2, "PBEsol": -0.08, "LDA": -0.03, "HSE06": -0.25, "methods_agree_on_the_sign": "yes"}, "the polar phase's d33 with its plane clamped, in pm/V": {"r²SCAN+rVV10": -0.31, "r²SCAN": -0.59, "PBEsol": -0.29, "LDA": -0.11, "HSE06": -0.79, "methods_agree_on_the_sign": "yes"}, "the tetragonal phase's mean static permittivity": {"r²SCAN+rVV10": -0.7, "r²SCAN": 2.4, "PBEsol": -0.6, "LDA": 0.0, "HSE06": 1.1, "methods_agree_on_the_sign": "no"}, "the monoclinic phase's mean static permittivity": {"r²SCAN+rVV10": 0.6, "r²SCAN": 0.7, "PBEsol": 0.6, "LDA": 0.5, "HSE06": 0.8, "methods_agree_on_the_sign": "yes"}}, "r²SCAN+rVV10_structure_of_the_polar_phase": {"cell_A": [[10.472, 0.0, 0.0], [0.0, 10.04, 0.0], [0.0, 0.0, 10.093]], "fractional_positions": {"Ti": "0.9814 0.9954 0.9985", "Hf": "0.9838 0.9902 0.5008; 0.0173 0.7604 0.2490; 0.9845 0.4922 0.4991; 0.0156 0.2576 0.7494; 0.7684 0.9903 0.2480; 0.7352 0.7598 0.0001; 0.7335 0.7586 0.4996; 0.7668 0.4915 0.2503; 0.7344 0.2585 0.4997; 0.4837 0.9906 0.0004; 0.5157 0.7587 0.7501; 0.5167 0.7576 0.2499; 0.4837 0.4915 0.0008; 0.4838 0.4906 0.4992; 0.5154 0.2593 0.7497; 0.5167 0.2583 0.2498; 0.2655 0.9915 0.7510; 0.2663 0.9897 0.2503; 0.2331 0.7612 0.0023; 0.2331 0.7584 0.5006; 0.2661 0.4903 0.2489; 0.2348 0.2556 0.9970; 0.2338 0.2583 0.5000", "Zr": "0.0150 0.7620 0.7541; 0.9848 0.4912 0.0004; 0.0154 0.2563 0.2511; 0.7662 0.9913 0.7522; 0.7653 0.4918 0.7495; 0.7348 0.2577 0.0000; 0.4844 0.9909 0.5001; 0.2649 0.4929 0.7501", "O": "0.8670 0.8566 0.8766; 0.8826 0.8546 0.6240; 0.8671 0.8534 0.3731; 0.8894 0.8604 0.1209; 0.9344 0.5896 0.8192; 0.8167 0.5891 0.5664; 0.9351 0.5887 0.3172; 0.8159 0.5907 0.0701; 0.8669 0.3543 0.8732; 0.8838 0.3547 0.6235; 0.8670 0.3548 0.3746; 0.8837 0.3540 0.1244; 0.9367 0.0879 0.8260; 0.8177 0.0902 0.5704; 0.9341 0.0877 0.3208; 0.8198 0.0859 0.0652; 0.6154 0.8945 0.8758; 0.6332 0.8934 0.6255; 0.6182 0.8939 0.3741; 0.6350 0.8940 0.1250; 0.6850 0.6627 0.8190; 0.5664 0.6597 0.5692; 0.6838 0.6595 0.3191; 0.5662 0.6609 0.0684; 0.6153 0.3949 0.8749; 0.6326 0.3940 0.6240; 0.6173 0.3940 0.3748; 0.6333 0.3954 0.1251; 0.6838 0.1619 0.8171; 0.5665 0.1609 0.5684; 0.6858 0.1599 0.3174; 0.5670 0.1589 0.0696; 0.3656 0.8554 0.8755; 0.3819 0.8539 0.6258; 0.3670 0.8530 0.3746; 0.3845 0.8547 0.1251; 0.4350 0.5892 0.8189; 0.3168 0.5890 0.5673; 0.4345 0.5874 0.3172; 0.3152 0.5889 0.0685; 0.3665 0.3546 0.8752; 0.3832 0.3544 0.6242; 0.3667 0.3540 0.3743; 0.3841 0.3538 0.1242; 0.4344 0.0893 0.8193; 0.3155 0.0889 0.5692; 0.4345 0.0886 0.3172; 0.3157 0.0882 0.0683; 0.1130 0.9011 0.8820; 0.1328 0.8956 0.6274; 0.1174 0.8946 0.3770; 0.1348 0.8933 0.1276; 0.1844 0.6640 0.8207; 0.0671 0.6603 0.5696; 0.1844 0.6599 0.3189; 0.0674 0.6591 0.0705; 0.1159 0.3932 0.8740; 0.1326 0.3940 0.6238; 0.1173 0.3946 0.3741; 0.1349 0.3870 0.1235; 0.1858 0.1630 0.8146; 0.0658 0.1598 0.5683; 0.1843 0.1593 0.3182; 0.0631 0.1472 0.0624"}}, "notes_on_the_results": {"doubts": ["The methods disagree widely on the tetragonal phase's mean static permittivity: from 50.6 to 98.7."]}, "run_times": ["one phase's search with PET-MAD, and its r²SCAN+rVV10 relaxations in our DFT code, 6 runs (96 atoms): 158 to 496 s each on 8 vCPUs (Intel Xeon).", "r²SCAN+rVV10 relaxations and responses to fields and strains, for 3 phases, in our DFT code (96 atoms): 3,648 s on 16 vCPUs (AMD EPYC).", "the phases relaxed again in r²SCAN, in our DFT code, with steps from PET-MAD (96 atoms): 259 s on 8 vCPUs (Intel Xeon).", "r²SCAN relaxations and responses to fields and strains, for 3 phases, in our DFT code (96 atoms): 2,206 s on 16 vCPUs (Intel Xeon).", "the phases relaxed again in PBEsol, in our DFT code, with steps from PET-MAD (96 atoms): 101 s on 8 vCPUs (Intel Xeon).", "PBEsol relaxations and responses to fields and strains, for 3 phases, in our DFT code (96 atoms): 1,295 s on 16 vCPUs (AMD EPYC).", "the phases relaxed again in LDA, in our DFT code, with steps from PET-MAD (96 atoms): 122 s on 8 vCPUs (Intel Xeon).", "LDA relaxations and responses to fields and strains, for 3 phases, in our DFT code (96 atoms): 2,319 s on 16 vCPUs (Intel Xeon).", "HSE06 relaxations and responses to fields and strains, for 3 phases, in our DFT code (96 atoms): 515 s on one H100."]}